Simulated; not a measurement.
{"formula": "Ni3Mn2Ti(PO4)6", "space_group": "P1", "property": "altermagnetism and spin splitting", "method": {"name": "r²SCAN+U (U = 2.4 eV on Ni, 1.7 eV on Mn and 1.4 eV on Ti)", "program": "dft", "known_error": "Its classing of a given order agreed with a second analysis for all 137 antiferromagnets in our tests, so it is as sure as the calculated order and structure."}, "notes": ["The remaining notes are on the crystal's structure and ground state.", "In our tests on oxides, the gap in r²SCAN with a U missed measured ones by 0.5 eV on average, and was about as often too wide as too narrow.", "r²SCAN+U can choose the wrong magnetic order, or give one to a crystal that really has none.", "With a U, an order of the d orbitals can distort a crystal far more than it really does."], "caution": "The crystal's structure or ground state is in some doubt; see the notes after the results.", "values": {"is_altermagnet": false, "largest_spin_moment_within_a_sphere_μB": 3.5}, "structure": {"cell": {"a": 8.159, "b": 8.161, "c": 8.5, "alpha": 117.2, "beta": 93.68, "gamma": 116.77}, "sites": [["Ni", "1a", 0, 0, 0], ["Ni", "1a", 0.2202, 0.572, 0.8098], ["Ni", "1a", 0.7233, 0.579, 0.311], ["Mn", "1a", 0.36, 0.2917, 0.6643], ["Mn", "1a", 0.8615, 0.2931, 0.1561], ["Ti", "1a", 0.5038, 0.9959, 0.4972], ["P", "1a", 0.112, 0.8038, 0.612], ["P", "1a", 0.3062, 0.4942, 0.1263], ["P", "1a", 0.4255, 0.076, 0.1828], ["P", "1a", 0.6133, 0.7727, 0.7024], ["P", "1a", 0.817, 0.4901, 0.9027], ["P", "1a", 0.9093, 0.0825, 0.4043], ["O", "1a", 0.0184, 0.9208, 0.7361], ["O", "1a", 0.0918, 0.3251, 0.0869], ["O", "1a", 0.1048, 0.2456, 0.5742], ["O", "1a", 0.1986, 0.7265, 0.6979], ["O", "1a", 0.2737, 0.0931, 0.0857], ["O", "1a", 0.2793, 0.9976, 0.6031], ["O", "1a", 0.331, 0.4612, 0.9401], ["O", "1a", 0.3475, 0.7233, 0.2684], ["O", "1a", 0.3985, 0.8614, 0.0455], ["O", "1a", 0.4029, 0.1074, 0.3726], ["O", "1a", 0.4438, 0.4648, 0.226], ["O", "1a", 0.4453, 0.5762, 0.6963], ["O", "1a", 0.5365, 0.8649, 0.6159], ["O", "1a", 0.6111, 0.317, 0.73], ["O", "1a", 0.6371, 0.2624, 0.2355], ["O", "1a", 0.7139, 0.6714, 0.5776], ["O", "1a", 0.7443, 0.1104, 0.4694], ["O", "1a", 0.7467, 0.9603, 0.9011], ["O", "1a", 0.7784, 0.4295, 0.0535], ["O", "1a", 0.8543, 0.8536, 0.3256], ["O", "1a", 0.857, 0.7118, 0.9672], ["O", "1a", 0.9345, 0.149, 0.259], ["O", "1a", 0.9656, 0.4429, 0.8378], ["O", "1a", 0.9762, 0.6232, 0.4103]], "relaxed_in": "r²SCAN+U (U = 2.4 eV on Ni, 1.7 eV on Mn and 1.4 eV on Ti)", "starting_structure": "a calculated one from the Materials Project"}, "ground_state": {"method": "r²SCAN+U", "program": "dft", "energy_above_hull_meV_per_atom": 121, "magnetic_order": "antiferromagnetic"}, "notes_on_the_results": {"notes": ["In the calculated order, spins are parallel out to 2.86 Å, and opposed in all of the Mn2–Ni1 pairs at 2.91 Å. An element's sites are numbered as they come in the structure. The real crystal's pattern can be another.", "It isn't an altermagnet, since a translation takes one spin's atoms to the other's, which makes the two spins' bands the same at every k-point. None of the orders that were searched is one.", "The remaining notes are on the crystal's structure and ground state.", "The crystal's relaxation began in space group R3 with 36 atoms in the primitive cell, and didn't keep that symmetry."]}}